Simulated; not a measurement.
{"formula": "NaTl2TiBr6", "space_group": "P-1", "property": "a calculation that gave no result", "of": {"calculation": "magnetocrystalline anisotropy", "settings": {"functional": "r2SCAN", "self-consistent": false}}, "method": {"name": "magnetocrystalline anisotropy, for the crystal as relaxed in r²SCAN+U+rVV10 (U = 1.4 eV on Ti)", "program": "dft"}, "notes": ["The remaining notes are on the crystal's structure and ground state.", "In our tests on five chlorides and bromides, the gap in r²SCAN with a U was up to 1.5 eV too narrow.", "r²SCAN+U+rVV10 can choose the wrong magnetic order, or give one to a crystal that really has none.", "A U can give moments to a compound with one d electron that really has none, as it does the metal SrVO₃, and VO₂, whose ions really pair.", "With a U, an order of the d orbitals can distort a crystal far more than it really does."], "caution": "The crystal's structure or ground state is in some doubt; see the notes after the results.", "structure": {"cell": {"a": 7.363, "b": 7.441, "c": 7.498, "alpha": 119.47, "beta": 90.85, "gamma": 117.45}, "sites": [["Na", "1a", 0, 0, 0], ["Tl", "2i", 0.2646, 0.5069, 0.7389], ["Ti", "1f", 0.5, 0, 0.5], ["Br", "2i", 0.1814, 0.9546, 0.3001], ["Br", "2i", 0.2905, 0.5235, 0.3011], ["Br", "2i", 0.3327, 0.0236, 0.8068]], "relaxed_in": "r²SCAN+U+rVV10 (U = 1.4 eV on Ti)", "starting_structure": "a calculated one from the Alexandria database"}, "ground_state": {"method": "r²SCAN+U+rVV10", "program": "dft", "energy_above_hull_meV_per_atom": 3, "magnetic_order": "ferromagnetic", "kind_of_order_is_decided_in_this_method": false}, "notes_on_the_results": {"notes": ["The anisotropy is not settled, since second variation couldn't be solved, and self-consistent runs alone aren't made for an order of so low a symmetry. The finest k-mesh has 48 points, with a smearing of 0.05 eV.", "The remaining notes are on the crystal's structure and ground state.", "The crystal's relaxation began in space group R3 with 10 atoms in the primitive cell, and didn't keep that symmetry.", "The magnetic order is undecided, since the lowest states are too close to rank with confidence. The spins lie 7.4 Å or more apart and hardly couple, so they would be paramagnetic at all but the lowest temperatures.", "The gap depends on the order: in r²SCAN+U+rVV10 and on the same k-points, another state, with opposed spins and no net moment, has a gap that is 0.13 eV wider."]}, "run_times": {"this_calculation": ["r²SCAN single point with force-theorem magnetic anisotropy, stopped by an error (10 atoms, 3×3×3 k-mesh, spin-polarised): 86 s on 16 vCPUs (Intel Xeon).", "r²SCAN single point, 2 runs (10 atoms, spin-polarised): 4.3 min (3×3×3 k-mesh) and 11 min (48 k-points) on 4 vCPUs (Intel Xeon).", "pymatgen, Ewald sums of magnetic dipoles: 1 s on 4 vCPUs (AMD EPYC).", "Together these used 85 vCPU-minutes."]}}